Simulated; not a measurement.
{"formula": "Cu3CdTi4O12", "space_group": "Im-3", "property": "relaxed structure and ground state", "method": {"name": "PBE", "program": "dft", "in_general": "The crystal is relaxed with density functional theory in a plane-wave PAW code, using PBE, a GGA functional, with spin. DFT starts from a learned potential's guess (PET-MAD or PET-OMat) where that lies near the starting structure, and from the starting structure too where the guess goes far. A few collinear magnetic orders are tried wherever a moment survives, and the relaxation keeps the starting symmetry unless such an order lowers it. All this is at 0 K, for perfectly ordered crystals, without zero-point energy, spin–orbit coupling, a Hubbard U or long-range dispersion forces."}, "structure": {"cell": {"a": 7.453}, "sites": [["Cu", "6b", 0, 0.5, 0.5], ["Cd", "2a", 0, 0, 0], ["Ti", "8c", 0.25, 0.25, 0.25], ["O", "24g", 0, 0.1783, 0.3046]], "relaxed_in": "PBE", "starting_structure": "a measured one from the Crystallography Open Database", "before_relaxation": {"space_group": "Im-3", "cell": {"a": 7.39}, "sites": [["Cu", "6b", 0, 0.5, 0.5], ["Cd", "2a", 0, 0, 0], ["Ti", "8c", 0.25, 0.25, 0.25], ["O", "24g", 0, 0.173, 0.306]]}}, "values": {"volume_Å3_per_atom": 10.35, "density_g_per_cm3": 5.51, "formation_energy_eV_per_atom": -2.039, "band_gap_eV": 0.5, "least_direct_gap_eV": 0.6, "magnetic_order": "antiferromagnetic", "net_spin_moment_μB_per_formula_unit": 0.0, "largest_atomic_spin_moment_μB": 0.55}, "measured": ["Measured at an unlisted temperature: a = 7.390 Å (Izvestiya Akademii Nauk SSSR, Neorganicheskie Materialy 27, 1991, 1991; COD 1536897). The relaxed volume is 2.6% larger. In the measured cell, the relaxed fractional coordinates put every atom within 0.05 Å of its measured place."], "notes_on_the_results": {"notes": ["Relaxed Cu₃CdTi₄O₁₂: space group Im-3, 20 atoms in the primitive cell, 10.35 Å³ per atom, 5.51 g/cm³", "Neighbours: Cu has 8 O (4 at 1.97 and 4 at 2.80 Å) [CuO₄ square, angles 85 to 95°; 4 more O at 3.30 Å]. Cd has 12 O at 2.63 Å [CdO₁₂ icosahedron]. Ti has 6 O at 1.98 Å [TiO₆ octahedron]. O has 2 Cu at 1.97 and 2.80 Å, 2 Ti at 1.98 Å and 1 Cd at 2.63 Å. The shortest Cu–Ti distance is 3.23 Å, Cd–Ti 3.23 Å, Cu–Cu 3.73 Å, Cu–Cd 3.73 Å and Ti–Ti 3.73 Å.", "Formation energy: −2.039 eV per atom, from fcc Cu (space group Fm-3m), hcp Cd (space group P6_3/mmc), hcp Ti (space group P6_3/mmc) and O₂ molecules.", "Magnetism: antiferromagnetic, with no net moment. Spins are opposed in all of the Cu–Cu pairs at 3.73 Å and in none at 5.27 Å. The spins form alternating (111) layers, 2.2 Å apart. The moments within atomic spheres, whose radii are about 0.4 of each atom's shortest bond and so grow with it, are Cu ±0.55, O ±0.07 μB.", "This is the lowest state found from seven collinear starts. On the structure relaxed from parallel spins, rougher runs with fewer k-points give the states these energies in meV per Cu, by the share of Cu–Cu pairs that are opposed: this order (all at 3.73 Å), −14.4; 1/3 at 3.73 Å, −12.4; parallel, 0; 2/3 at 3.73 Å, +4.7. With the full k-points, and relaxed only where that promised a gain, this state lies 14.3 meV per Cu below parallel spins. This order promised next to none, so its structure is the one to which the parallel start relaxed. The list leaves out the state without moments, which lies at +117. In the list, the state at 0 is a metal.", "Band gap (PBE): 0.50 eV, indirect. The least direct gap is 0.60 eV. That is in the zone of the magnetic cell, which is twice as large as the crystal's primitive cell and folds its bands."]}, "run_times": {"this_calculation": ["PBE single point, 6 runs: from 8 s (20 atoms, 5×5×5 k-mesh, light settings) to 35 s (40 atoms, 54 k-points, spin-polarised, light settings) on 4 vCPUs (Intel Xeon), summing to 93 s.", "PBE single point, 5 runs (spin-polarised): from 6 s (20 atoms, 5×5×5 k-mesh, light settings) to 35 s (40 atoms, 256 k-points) on 16 vCPUs, summing to 86 s.", "PBE relaxation (20 atoms, 6×6×6 k-mesh, spin-polarised, 5 steps): 15 s on 16 vCPUs (Intel Xeon).", "PBE single point with band energies, 3 runs (40 atoms, 256 k-points, spin-polarised): from 33 s (bands at 14 k-points) to 1.8 min (bands at 34 k-points) on 16 vCPUs, summing to 3.0 min.", "Together these used 81 vCPU-minutes."]}}